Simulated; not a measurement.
{"formula": "BeGeCl4", "space_group": "Cmcm", "property": "effective masses", "method": {"name": "r²SCAN+rVV10 without spin–orbit coupling or phonons, as the bare bands' conductivity masses, averaged over each edge's carriers at 300 K", "program": "The DFT code and BoltzTraP2 26.3.1", "known_error": "In our tests against HSE06 with spin–orbit coupling, r²SCAN's mean masses were 8% off for the electrons of 12 semiconductors and 13% off for the holes of nine, which were mostly too light."}, "notes": ["The layers lie in the ab plane.", "A carrier's mass is the harmonic mean over directions.", "The distance to the next band is the least at one k-point, among the states within 0.1 eV of the edge.", "Coordinates of k are in the reciprocal axes of the conventional cell.", "The remaining notes are on the crystal's structure and ground state.", "The gap of a halide in r²SCAN+rVV10 is typically 25 to 35% too narrow, by our tests."], "structure": {"cell": {"a": 8.456, "b": 7.584, "c": 8.973}, "sites": [["Be", "4c", 0, 0.1104, 0.25], ["Ge", "4c", 0, 0.5225, 0.25], ["Cl", "8f", 0, 0.2854, 0.0713], ["Cl", "8g", 0.1882, 0.9562, 0.25]], "relaxed_in": "r²SCAN+rVV10", "starting_structure": "a calculated one from the Alexandria database"}, "values": {"electron_mass_mₑ": 0.72, "electron_masses_by_direction_mₑ": {"along a": 0.29, "along c": 1.7, "along b": 8.2}, "electron_mass_within_layers_mₑ": 0.56, "electron_density_of_states_mass_mₑ": 2.6, "effective_density_of_conduction_states_at_300_K_per_cm3": 1.1e+20, "conduction_bottom_at": "near k = (0.57, 0, 0)", "distance_to_the_next_conduction_band_eV": 0.0, "hole_mass_mₑ": 1.1, "hole_masses_by_direction_mₑ": {"along a": 0.41, "along c": 7.0, "along b": 7.6}, "hole_mass_within_layers_mₑ": 0.78, "hole_density_of_states_mass_mₑ": 8.3, "effective_density_of_valence_states_at_300_K_per_cm3": 6e+20, "valence_top_at": "near k = (0.61, 0.03, 0.42)", "distance_to_the_next_valence_band_eV": 0.0}, "ground_state": {"method": "r²SCAN+rVV10", "program": "dft", "energy_above_hull_meV_per_atom": 61, "magnetic_order": "none"}, "run_times": {"this_property": ["r²SCAN+rVV10 single point with band energies, 6 runs (12 atoms, 32 k-points): from 7 s (bands at 250 k-points) to 15 s (bands at 320 k-points) on 16 vCPUs, summing to 67 s.", "r²SCAN+rVV10 single point with band energies (12 atoms, 32 k-points, bands at 1 k-point): 8 s on 4 vCPUs (Intel Xeon).", "BoltzTraP2, band interpolation and Boltzmann transport (12 atoms, 8 bands, 757 irreducible k-points): 17 s on 4 vCPUs (AMD EPYC).", "Together these used 20 vCPU-minutes."]}}